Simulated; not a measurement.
{"formula": "Ba2MgP2", "space_group": "Ibam", "property": "dielectric response", "method": {"name": "r²SCAN perturbation theory for the field, and r²SCAN+rVV10 finite displacements for the vibrations, at 0 K", "program": "dft", "known_error": "In our tests against measurements, in r²SCAN, electronic permittivities of main-group and closed-shell compounds were typically 4% too high (65 crystals), and static ones under 20 were 4% off (85, mostly measured at room temperature)."}, "notes": ["In our tests on crystals that have gaps under 1.5 eV and no Pb or Bi, the electronic permittivity was up to 40% off.", "The indices and the reflectance, at normal incidence, hold well below the gap and above the vibrations, and the polarisability is by Clausius and Mossotti's relation. A single permittivity is a mean over directions, and the single index and the reflectance follow from the mean electronic permittivity. The principal indices are listed lowest first, and the birefringence is their spread.", "Tensors have x along a and y in the plane of a and b, and a Born tensor is that of the atom at its site's listed position, with a row for each direction of the field.", "The listed frequencies are harmonic, at Γ and transverse, with each degenerate set given once. Stability away from Γ wasn't calculated."], "caution": "Some of these results are doubtful; see the notes after them.", "structure": {"cell": {"a": 7.023, "b": 13.079, "c": 6.462}, "sites": [["Ba", "8j", 0.1725, 0.3564, 0], ["Mg", "4a", 0, 0, 0.25], ["P", "8j", 0.2095, 0.1078, 0]], "relaxed_in": "r²SCAN+rVV10", "starting_structure": "a calculated one from the Alexandria database"}, "values": {"static_permittivity": 19.9, "electronic_permittivity": 7.61, "ionic_permittivity": 12.3, "refractive_index": 2.76, "principal_refractive_indices": [2.689, 2.689, 2.894], "birefringence": 0.205, "reflectance_below_the_gap": 0.219, "electronic_polarisability_Å3_per_formula_unit": 24.4, "static_permittivity_tensor": [[18.5, 0, 0], [0, 15.4, 0], [0, 0, 25.8]], "electronic_permittivity_tensor": [[7.23, 0, 0], [0, 7.23, 0], [0, 0, 8.38]], "born_charges_e": [{"site": "Ba", "mean": 2.61, "tensor": [[2.49, 0.32, 0], [0.03, 2.6, 0], [0, 0, 2.76]]}, {"site": "Mg", "mean": 1.6, "tensor": [[1.58, 0, 0], [0, 1.18, 0], [0, 0, 2.04]]}, {"site": "P", "mean": -3.41, "tensor": [[-3.28, -0.44, 0], [-0.41, -3.19, 0], [0, 0, -3.78]]}], "infrared_active_frequencies_cm-1": [67, 79, 108, 133, 151, 177, 215, 273, 303, 309], "permittivity_that_each_adds": [0.01, 0.24, 4.78, 3.3, 1.96, 0.05, 0.02, 1.05, 0.47, 0.42], "other_optical_frequencies_cm-1": [66, 79, 79, 83, 84, 92, 100, 140, 172, 173, 180, 234, 237, 256, 275, 279, 332], "highest_polar_longitudinal_frequency_cm-1": 343}, "ground_state": {"method": "r²SCAN+rVV10", "program": "dft", "energy_above_hull_meV_per_atom": 0, "magnetic_order": "none"}, "notes_on_the_results": {"notes": ["The least direct gap is only 0.87 eV in r²SCAN+rVV10, whose gaps are usually too narrow, so the electronic permittivity and the figures that grow with it may be too large. In our tests r²SCAN's ε∞ was 7% above measurement in GaAs, but 29% in Cu₂O, whose band edge has d states.", "Of the 12.3 that the ions add to the mean permittivity, 4.78 comes from the vibration at 108 cm⁻¹ (kinetic energy 57% P, 24% Ba and 19% Mg), 3.30 from that at 133 cm⁻¹ (72% P and 22% Ba) and 1.96 from that at 151 cm⁻¹ (67% P and 25% Ba). The lowest vibration that adds 0.1 or more is at 79 cm⁻¹ (93% Ba), and adds 0.24. The polar vibrations' mean frequency, weighted by what each adds and taken over inverse squares, is 128 cm⁻¹.", "The lowest optical vibration's kinetic energy is 99% Ba, and the highest one's 78% Mg and 21% P.", "The structure's symmetry forbids piezoelectricity.", "The remaining notes are on the crystal's structure and ground state.", "At its size, the gap in r²SCAN+rVV10 is typically 20 to 40% too narrow, by our tests, and can be under half the real one."]}, "run_times": {"this_property": ["r²SCAN+rVV10 finite-difference Γ-point phonons with their ground state (10 atoms, 75 k-points): 46 s on 16 vCPUs (Intel Xeon).", "r²SCAN DFPT permittivity and Born charges with their ground state (10 atoms, 75 k-points, 7×7×7 k-mesh for the density and further k-points of its own for the field's response): 53 s on 16 vCPUs (AMD EPYC).", "Together these used 26 vCPU-minutes."]}}